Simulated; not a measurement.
{"formula": "BiInS2", "space_group": "R3m", "property": "lattice thermal conductivity", "of": {"temperature_K": 600}, "method": {"name": "the phonons' Boltzmann equation with three-phonon, four-phonon and isotope scattering, and wave-like tunnelling between branches, on forces from r²SCAN+rVV10", "program": "The DFT code, phono3py 4.13 and FourPhonon 1.3, with our own scripts for the force constants", "known_error": "In our tests near 300 K, some in PBEsol, crystals that were too anharmonic for this method or had imaginary modes came out at 0.3 to 4 times the measured value."}, "notes": ["The crystal is taken as perfectly ordered, and any mixing of its elements on one kind of site, as in a solid solution, would usually lower the conductivity, and greatly if their masses differ widely.", "Wavevectors q are in the reciprocal axes of the conventional cell.", "The vibrations are calculated without spin–orbit coupling, which can shift them with such heavy atoms.", "The remaining notes are on the crystal's structure and ground state.", "The ground state's two gaps alone don't show whether spin–orbit coupling has inverted the bands.", "Without spin–orbit coupling, the gap in r²SCAN+rVV10 of a compound of Pb, Bi or Po can be far wider than the real one, as it is in PbTe and Bi₂Te₃.", "With spin–orbit coupling a gap in r²SCAN+rVV10 is usually too narrow, unless the bands are inverted, so it needn't be nearer the real one than the gap without."], "caution": "Some of these results are doubtful; see the notes after them.", "structure": {"cell": {"a": 4.005, "c": 23.126}, "sites": [["Bi", "3a", 0, 0, 0], ["In", "3a", 0, 0, 0.1786], ["S", "3a", 0, 0, 0.3982], ["S", "3a", 0, 0, 0.5892]], "relaxed_in": "r²SCAN+rVV10", "starting_structure": "a calculated one from the Alexandria database"}, "values": {"conductivity_W_per_m_K": null}, "ground_state": {"method": "r²SCAN+rVV10", "program": "dft", "energy_above_hull_meV_per_atom": 181, "magnetic_order": "none"}, "notes_on_the_results": {"notes": ["The conductivity isn't settled, since in displacements as large as thermal motion's at 600 K the cubic forces are 34.1% of the harmonic ones, and we trust force constants of the lattice at rest only up to 30%. The fitted force constants give no imaginary phonon.", "Its phonons' widths are on average 18.8% of their frequencies, counting none as over 100%, where we trust this perturbation theory only up to 8%. Much of the heat would pass by tunnelling between modes, which this method overestimates in a crystal of weakly bound layers, chains or molecules. The solution itself came to 0.74 W/(m K), as a mean over directions. That and the figures below may be far off, and count as no values. In our tests, crystals that were too anharmonic mostly came out at 0.4 to 0.9 times their measured conductivities, but CuI at 4 times. The force constants were fitted to the forces in 150 randomly displaced supercells, with Born charges found by perturbation theory with r²SCAN.", "By direction, the solution came to 0.88 W/(m K) in the plane of a and b, and 0.46 along c. The lowest isn't settled, since much of it is tunnelling between modes, which this method overestimates across weakly bound layers or chains.", "The heat capacity is 1.53 MJ/(m³ K). In displacements as large as classical thermal motion's, the cubic forces are 34% of the harmonic ones. The strongest bonds set that figure, which says little of a loosely held atom. Over all the modes, most of which carry little heat, the phonons' widths are on average 18.8% of their frequencies. Four-phonon collisions make 17% of the scattering of those that carry the heat.", "Half of the heat is carried by phonons below 27 cm⁻¹, and nine tenths below 110, in a spectrum that reaches 250. Half is carried by free paths of over 7.3 nm, in modes that hold 1.0% of the heat capacity. Half is carried by phonons that are faster than 1.5 km/s, and half by those that live longer than 5.1 ps. These medians follow whichever modes still carry the heat, so more scattering can raise them.", "By frequency, in steps of 20 cm⁻¹ from zero, the shares of the heat are 37, 37, 9, 5, 1, 1, 3 and 3%, with 4% above 160. By branch, counted from the lowest at each wavevector, the first 6 carry 24, 31, 26, 2, 6 and 1%, and the other 6 together 10%.", "These are the 8 modes with the largest shares of the heat on this mesh of 3,969 wavevectors, each with its number of equivalent wavevectors, its frequency, speed and lifetime, and their joint share: branch 3 at q = (1/21, 0, 0), ×6, 15 cm⁻¹, 3.3 km/s, 33 ps, 7.6%; branch 2 at q = (1/21, 0, 0), ×6, 7 cm⁻¹, 1.6 km/s, 88 ps, 5.0%; branch 1 at q = (0, 1/21, 1/3), ×6, 10 cm⁻¹, 1.5 km/s, 49 ps, 2.2%; branch 3 at q = (1/21, 0, 1/3), ×6, 19 cm⁻¹, 2.7 km/s, 13 ps, 1.8%; branch 2 at q = (0, 1/21, 1/3), ×6, 11 cm⁻¹, 1.6 km/s, 32 ps, 1.7%; branch 3 at q = (0, 1/21, 1/3), ×6, 20 cm⁻¹, 2.7 km/s, 11 ps, 1.6%; branch 3 at q = (1/21, 1/21, 1/3), ×12, 27 cm⁻¹, 2.7 km/s, 6.8 ps, 1.6%; branch 2 at q = (1/21, 0, 1/3), ×6, 11 cm⁻¹, 1.6 km/s, 26 ps, 1.3%. The modes nearest Γ also stand for the longer waves that the mesh misses, so their shares, and those of the lowest frequencies, depend on the mesh. The four-phonon rates are sampled at random, so the lifetime and share of a mode that is scattered mostly that way can be far off.", "It would be 14% higher without four-phonon scattering, the same with one isotope of each element, and 1% lower by relaxation times, which treat every collision as resisting the flow. Tunnelling between modes gives 37% of it, or 0.27 W/(m K), which is left out of the shares of the heat above. Our own correction for the longest sound waves, which phono3py's mesh samples poorly, gives 7% of the conductivity. In grains of 100 nm, whose walls scatter every phonon, it is 0.66 W/(m K), or 89% as much. That includes 0.27 W/(m K) of tunnelling, which was calculated again with the walls' scattering added to the modes' widths. Of the heat in those grains, tunnelling aside, half is carried below 30 cm⁻¹ and nine tenths below 130, and the lowest three branches carry 77%. Tunnelling isn't calculated again for the mean values without four-phonon scattering and with one isotope of each element, but is held at 0.27 W/(m K).", "By the fitted force constants, the lowest optical mode at Γ is 47 cm⁻¹, moving the atoms mostly perpendicular to c, with 65% of its kinetic energy on In and 33% on Bi; and the lowest mode of the waves that double the cell, at q = (0, 0, 3/2), is 18 cm⁻¹, moving the atoms mostly perpendicular to c, with 59% of its kinetic energy on Bi, 28% on In and 13% on S. Under 40 cm⁻¹ the fit can be off by tens of cm⁻¹, and can hide a weak instability. A mode can be low because its atoms are heavy, so these shares needn't show which atom is held most loosely.", "At 600 K its phonons are strongly damped. Heat then also shifts their frequencies, which is left out, and can change the value by a third or more.", "A separate calculation of its harmonic spectrum, by frozen waves, found no imaginary mode at its own wavevectors.", "The remaining notes are on the crystal's structure and ground state.", "Another structure of this formula, one from Alexandria in space group P2_1/m, lies 151 meV per atom below the crystal."]}, "run_times": {"this_property": ["Drawing of randomly displaced supercells: 1 s on 4 vCPUs (AMD EPYC).", "r²SCAN+rVV10 single point, 44 runs: from 5 s (32 atoms, 2×2×2 k-mesh) to 49 s (32 atoms, 24 k-points) on 16 vCPUs, summing to 7.7 min.", "r²SCAN+rVV10 single point, 110 runs: from 8 s (16 atoms, 2×2×2 k-mesh) to 41 s (28 atoms, 2×2×2 k-mesh) on 4 vCPUs, summing to 32 min.", "r²SCAN DFPT permittivity and Born charges with their ground state (4 atoms, 256 k-points, 1,372-point k-mesh for the density and further k-points of its own for the field's response): 60 s on 4 vCPUs (AMD EPYC).", "phono3py and FourPhonon, phonon Boltzmann transport with three-phonon scattering and randomly sampled four-phonon processes, after a fit of force constants to given forces (4 atoms, 3,969 three-phonon q-points): 4.9 min on 16 vCPUs (Intel Xeon).", "Together these used 5.5 vCPU-hours."]}}